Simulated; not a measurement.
{"formula": "Na2CdSnO4", "space_group": "P2/m", "property": "refractive index and optical absorption", "method": {"name": "r²SCAN by independent particles, moved to HSE06's gap, without excitons, local fields, phonons or spin–orbit coupling", "program": "dft", "known_error": "In our tests on 54 crystals with direct gaps over 1.2 eV, it missed the refractive index measured below the gap by 3% on average, while Abbe numbers were about a quarter too high, and absorption near the edge was often only half the measured."}, "notes": ["The onsets share the error of HSE06's gap. In our tests on 31 oxides and halides of Zn, Cd, Ga, In, Ge, Sn or Sb, HSE06's gap was nearly always narrower than the measured one, by 0.55 eV on average.", "The remaining notes are on the crystal's structure and ground state.", "The gap of an oxide of Zn, Cd, In or tetravalent Sn in r²SCAN is often half the real one."], "structure": {"cell": {"a": 5.731, "b": 3.219, "c": 5.751, "beta": 109.73}, "sites": [["Na", "1a", 0, 0, 0], ["Na", "1e", 0.5, 0.5, 0], ["Cd", "1f", 0, 0.5, 0.5], ["Sn", "1g", 0.5, 0, 0.5], ["O", "2m", 0.2738, 0, 0.7105], ["O", "2n", 0.2842, 0.5, 0.2836]], "relaxed_in": "r²SCAN", "starting_structure": "a calculated one from the Alexandria database"}, "values": {"refractive_index_at_long_wavelengths": 1.86, "electronic_permittivity": 3.48, "refractive_index_at_589_nm": 1.91, "refractive_index_at_589_nm_by_polarisation": {"nearly perpendicular to the ab plane": 1.85, "along b": 1.93, "at 5° from a": 1.94}, "birefringence_at_long_wavelengths": 0.083, "birefringence_at_589_nm": 0.091, "abbe_number": 26, "onset_of_direct_absorption_at_1_per_μm_eV": 3.75, "onset_above_band_gap_eV": 0.94, "onset_of_direct_absorption_at_10_per_μm_eV": 4.41, "direct_absorption_at_589_nm_per_μm": 0, "efficiency_of_an_ideal_solar_cell_0.5_μm_thick_by_direct_absorption_percent": 1.3}, "ground_state": {"method": "r²SCAN", "program": "dft", "energy_above_hull_meV_per_atom": 28, "magnetic_order": "none"}, "notes_on_the_results": {"notes": ["Every transition is moved up by 0.97 eV, which makes the least direct gap 2.83 eV, as in HSE06. The band gap in HSE06 is 2.81 eV, and without phonons nothing is absorbed between the two.", "The transition across r²SCAN's least direct gap, at Γ, is forbidden or nearly so: its Kane energy 2|p|²/m is under 0.01 eV. The first transition at that point whose mean Kane energy is 1 eV or more lies 0.92 eV higher.", "Direct absorption that is under 1 per μm, but can still matter in a thick piece, begins at the least direct gap of 2.83 eV.", "Some polarisation reaches 1 per μm at 3.60 eV, and at 3.95 eV all of them do, a spread of 0.35 eV. The first polarisation lies at 5° from a and the last along c, 74° apart.", "Up to 10 eV, the mean ε₂, smoothed by 0.1 eV, has a peak of 3.8 at 9.2 eV.", "Sunlight (AM1.5G) offers 3.0 mA/cm² above the band gap of 2.81 eV, of which a film 500 nm thick on a mirror, with no reflection at its front, absorbs 0.6. With only the radiative loss of a perfect absorber with that gap, a film's efficiency would be 1.3%."]}, "run_times": {"this_property": ["HSE06 single point (8 atoms, 96 k-points): 15 s on 16 vCPUs (Intel Xeon).", "r²SCAN single point with independent-particle optics (8 atoms, 168 k-points, 84-point k-mesh for the optics, 61 bands, k·p interpolation between the k-points): 24 s on 4 vCPUs (Intel Xeon).", "r²SCAN single point with independent-particle optics (8 atoms, 168 k-points, 1 k-point for the optics, 12 empty bands): 10 s on 4 vCPUs (Intel Xeon).", "Together these used 6.3 vCPU-minutes."]}}